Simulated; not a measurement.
{"formula": "Li2FeAlO4", "space_group": "Pc", "property": "refractive index and optical absorption", "method": {"name": "r²SCAN+U by independent particles, moved to HSE06's gap, without excitons, local fields, phonons or spin–orbit coupling", "program": "dft", "known_error": "We have no test on magnets, and in our tests on 54 other crystals with direct gaps over 1.2 eV, it missed the refractive index measured below the gap by 3% on average."}, "notes": ["In a magnet one shift for all transitions is crude, and those within an ion's own shell, which colour many such crystals, are missing.", "The onsets share the error of HSE06's gap. In our tests on 44 magnetic insulators of 3d metals, HSE06 missed the measured gap, mostly an edge of absorption, by 0.7 eV on average, and was usually too wide.", "The remaining notes are on the crystal's structure and ground state.", "In our tests on oxides, the gap in r²SCAN with a U missed measured ones by 0.5 eV on average, and was about as often too wide as too narrow.", "r²SCAN+U can choose the wrong magnetic order, or give one to a crystal that really has none."], "values": {"refractive_index_at_long_wavelengths": 1.74, "electronic_permittivity": 3.04, "refractive_index_at_589_nm": 1.77, "refractive_index_at_589_nm_by_polarisation": {"nearly perpendicular to the ab plane": 1.76, "along b": 1.78, "at 3° from a": 1.78}, "birefringence_at_long_wavelengths": 0.02, "birefringence_at_589_nm": 0.023, "abbe_number": 33, "onset_of_direct_absorption_at_1_per_μm_eV": 4.87, "onset_above_band_gap_eV": 0.08, "onset_of_direct_absorption_at_10_per_μm_eV": 5.26, "direct_absorption_at_589_nm_per_μm": 0, "efficiency_of_an_ideal_solar_cell_0.5_μm_thick_by_direct_absorption_percent": 0.0}, "structure": {"cell": {"a": 4.962, "b": 5.396, "c": 8.034, "beta": 128.07}, "sites": [["Li", "2a", 0, 0.1638, 0], ["Li", "2a", 0.2519, 0.3283, 0.7523], ["Fe", "2a", 0.7453, 0.3334, 0.2489], ["Al", "2a", 0.4957, 0.1678, 0.5018], ["O", "2a", 0.1298, 0.1808, 0.4921], ["O", "2a", 0.3876, 0.3171, 0.2716], ["O", "2a", 0.6096, 0.1443, 0.0105], ["O", "2a", 0.8297, 0.3312, 0.7296]], "relaxed_in": "r²SCAN+U (U = 2.5 eV on Fe)", "starting_structure": "a calculated one from the Alexandria database"}, "ground_state": {"method": "r²SCAN+U", "program": "dft", "energy_above_hull_meV_per_atom": 34, "magnetic_order": "antiferromagnetic"}, "notes_on_the_results": {"notes": ["Every transition is moved up by 1.16 eV, which makes the least direct gap 4.79 eV, as in HSE06. That is also its band gap.", "The transition across r²SCAN+U's least direct gap is weak: its Kane energy 2|p|²/m is 0.02 eV, as a mean over polarisations. That is summed over the 4 transitions within about 0.03 eV of the lowest. No transition at that point up to 3.0 eV higher has a mean Kane energy of 1 eV.", "The polarisations' onsets lie close together: their spread, from where one reaches 1 per μm to where all do, is 0.07 eV.", "Up to 12 eV, the mean ε₂, smoothed by 0.1 eV, has peaks of 2.9 at 6.8 eV and 1.9 at 8.8 eV."]}, "run_times": {"this_property": ["HSE06 single point with band energies (32 atoms, 18 k-points, bands at 7 k-points, spin-polarised): 77 s on 16 vCPUs (Intel Xeon).", "r²SCAN+U single point with independent-particle optics (32 atoms, 120 k-points, 60-point k-mesh for the optics, 199 bands, k·p interpolation between the k-points, spin-polarised): 1.8 min on 16 vCPUs (Intel Xeon).", "r²SCAN+U single point with independent-particle optics (32 atoms, 120 k-points, 1 k-point for the optics, 70 empty bands, spin-polarised): 67 s on 16 vCPUs (Intel Xeon).", "Together these used 67 vCPU-minutes."]}}